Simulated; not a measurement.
{"reaction": "InH2(OEt) → InH + EtOH", "what": "Reductive elimination of H–OEt from ethoxodihydridoindium, in the gas", "ligands": {"OEt": "ethoxo"}, "about": "Each species is calculated as one uncharged molecule in vacuum, in its lowest form found, whatever its form in a real solid, liquid or vapour. Molecules are chosen to fill series, and some have never been made.", "series": ["Reductive elimination of H–OEt from MH2(OEt), in the gas", "Reductive elimination of H–X from InH2X, in the gas"], "method": {"program": "Our DFT code, in Gaussian basis sets, with all electrons and scalar relativity (X2C).", "structures": "Shapes, conformers and spins were searched with the learned potential OrbMol-v2. The lowest few of each spin were then relaxed in PBE0-D3(BJ), which also gave the harmonic vibrations. That used x2c-TZVPPall on C and H, and the energies' basis on other atoms.", "energies": "Single points on those structures, each with a search for lower electronic states, in x2c-TZVPPall (quadruple zeta from K on) with added diffuse functions, and with no counterpoise correction. Open shells are unrestricted, and so is a singlet where that lowers it. Each species has the spin that is lowest in ωB97M-V, which is the main method. ωB97M(2) is a double hybrid.", "CCSD(T)": "On restricted Hartree–Fock orbitals, in x2c-TZVPPall, plus MP2's change on going to x2c-QZVPPall with added diffuse functions. Hf to Hg instead have cc-pwCVTZ-PP and cc-pwCVQZ-PP, with core potentials. The valence is correlated, with any shells just under it, and the rest is frozen. It isn't extrapolated to a complete basis.", "ωB97M-V in PySCF": "A repeat in a second code, PySCF, on the same structures, in def2-TZVPPD, which has core potentials beyond Kr and otherwise no relativity.", "thermal_terms": "An ideal gas at 1 bar, of rigid rotors with PBE0-D3(BJ)'s unscaled harmonic vibrations. The entropy of modes under about 100 cm⁻¹ is damped by Grimme's formula. Only one conformer counts, so entropies and free energies of floppy molecules are rough. All the methods share these terms, and the spin–orbit shift.", "charges_and_bond_orders": "Intrinsic charges and spin populations come from our DFT code's own form of intrinsic atomic orbitals, and bond orders are Wiberg–Mayer indices in similar orbitals.", "spin_orbit_coupling": "Its shift is that of self-consistent two-component PBE0, in a triple-zeta basis with spin–orbit core potentials on heavy atoms. A light degenerate radical has its first-order lowering instead, and a free F, Cl or Br atom has its hydride's shift plus that lowering (an atom's from our DFT code's built-in PBE atom)."}, "check_against_measurements": "This reaction counts as unchecked, as the check had too few cases like it. On 16 measured enthalpies of reductive elimination (of H2, CH4, SiH4 or a halogen, mostly from groups 13 and 14), ωB97M-V is off by a mean of 11 kJ/mol (3.7%), and passes the marks that were set beforehand.", "check_of_the_search": "Of 139 random reactions that were searched again, with 2.5 times the effort and other random starts, 0 of 263 species and 2 of 32 saddles came out over 4 kJ/mol lower. The largest fall in a barrier was 41 kJ/mol (13%). The reaction enthalpies moved by a mean of 0.1 kJ/mol (0.04%). That leaves out 1 whose repeat hadn't ended.", "products_less_reactants": {"enthalpy_at_298_K_kJ_per_mol": {"ωB97M-V": 42.9, "PBE0-D3(BJ)": 38.7, "r²SCAN-D4": 55.3, "ωB97M(2)": 43.6, "CCSD(T)": 31.6, "ωB97M-V in PySCF": 39.3}, "agreement": "The 6 values agree on its sign. They span 24 kJ/mol, or 55% of ωB97M-V's.", "its_parts_kJ_per_mol": {"ωB97M-V electronic energy": 35.4, "spin–orbit shift": 0.0, "PBE0-D3(BJ) zero-point energy": 5.4, "heating to 298 K": 2.1}, "PBE0-D3(BJ)_entropy_at_298_K_J_per_mol_K": 126, "ωB97M-V_Gibbs_energy_at_1_bar_kJ_per_mol": {"298 K": 5, "500 K": -21, "700 K": -46}, "D3(BJ)_dispersion's_part_of_PBE0's_value_kJ_per_mol": 5.8}, "barrier": {"path": "One step, in the reactant's spin, in which a hydrogen moves from the centre to the ligand, which leaves. No other mechanism was searched, and one may be faster.", "search": "It's the lowest found in 24 tries with the learned potential OrbMol-v2, refined in PBE0-D3(BJ). It was followed downhill to both sides in PBE0-D3(BJ) too.", "check_against_measurements": "This reaction counts as unchecked, as the check had too few cases like it. A check on 9 measured activation energies (of β-hydride elimination from alkyls of B, Al and Ga, and of the decay of SiH4, Si2H6 and GeH4) missed its marks, as only 5 gave a saddle in PBE0. With ωB97M-V added for such saddles, 9 of the same cases give one, and ωB97M-V is off by a mean of 10 kJ/mol (6.3%), and most on Si2H6, whose saddle lies under its products. Its changes between like molecules are 83% off, and too few are clear for a verdict.", "from_the_separate_reactants_to_the_saddle_without_tunnelling": {"enthalpy_at_298_K_kJ_per_mol": {"ωB97M-V": 186.9, "PBE0-D3(BJ)": 169.9, "r²SCAN-D4": 162.4, "ωB97M(2)": 185.0, "CCSD(T)": 177.0, "ωB97M-V in PySCF": 186.1}, "agreement": "The 6 values agree on its sign. They span 24 kJ/mol, or 13% of ωB97M-V's.", "its_parts_kJ_per_mol": {"ωB97M-V electronic energy": 192.9, "spin–orbit shift": 0.0, "PBE0-D3(BJ) zero-point energy": -5.9, "heating to 298 K": -0.1}, "PBE0-D3(BJ)_entropy_at_298_K_J_per_mol_K": 1, "ωB97M-V_Gibbs_energy_at_1_bar_kJ_per_mol": {"298 K": 187, "500 K": 187, "700 K": 189}, "D3(BJ)_dispersion's_part_of_PBE0's_value_kJ_per_mol": -0.3}, "saddle_in_PBE0-D3(BJ)": {"imaginary_wavenumber_cm⁻¹": 1308, "breaking": [{"bond": "In–H", "length_Å": 1.77, "order": 0.71}, {"bond": "In–O", "length_Å": 2.174, "order": 0.64}], "forming": [{"bond": "O–H", "length_Å": 1.504, "order": 0.23}], "moving_hydrogen's_intrinsic_charge_e": 0.11, "centre's_intrinsic_charge_e": 0.54, "atoms_Å": "In 0.000 0.000 0.000; H -0.814 0.656 1.389; H 1.276 -0.736 -0.981; C 2.631 -1.117 2.537; C 2.877 -1.327 1.058; O 1.671 -1.350 0.334; H 3.572 -1.114 3.093; H 1.998 -1.911 2.936; H 2.131 -0.161 2.718; H 3.538 -0.535 0.678; H 3.402 -2.277 0.900"}}, "rates": {"method": "Transition-state theory for this one path, with no tunnelling or recrossing. It's capped where the step or its reverse would outrun the collisions of hard spheres 5 Å across. It's the forward rate alone, in the high-pressure limit, so a small molecule at a reactor's pressure can be far slower, and a surface far faster. The rates aren't checked against measurements, and an error of 10 kJ/mol changes one 8-fold at 300 °C. The methods share their entropies, whose error can be tenfold too, and isn't in the spread.", "200 °C": {"log10_of_the_rate_per_s": {"ωB97M-V": -7.7, "PBE0-D3(BJ)": -5.8, "r²SCAN-D4": -5.0, "ωB97M(2)": -7.5, "CCSD(T)": -6.6}, "spread_across_methods_in_powers_of_ten": 2.7, "in_ωB97M-V": {"set_by": "the saddle", "ΔH_kJ_per_mol": 186, "log10_of_the_prefactor_of_exp(−ΔH/RT)_per_s": 12.9}}, "300 °C": {"log10_of_the_rate_per_s": {"ωB97M-V": -4.0, "PBE0-D3(BJ)": -2.5, "r²SCAN-D4": -1.8, "ωB97M(2)": -3.9, "CCSD(T)": -3.1}, "spread_across_methods_in_powers_of_ten": 2.2, "in_ωB97M-V": {"set_by": "the saddle", "ΔH_kJ_per_mol": 185, "log10_of_the_prefactor_of_exp(−ΔH/RT)_per_s": 12.9}}, "400 °C": {"log10_of_the_rate_per_s": {"ωB97M-V": -1.5, "PBE0-D3(BJ)": -0.2, "r²SCAN-D4": 0.4, "ωB97M(2)": -1.3, "CCSD(T)": -0.7}, "spread_across_methods_in_powers_of_ten": 1.9, "in_ωB97M-V": {"set_by": "the saddle", "ΔH_kJ_per_mol": 185, "log10_of_the_prefactor_of_exp(−ΔH/RT)_per_s": 12.9}}}, "species": [{"species": "InH2(OEt)", "name": "ethoxodihydridoindium", "formula": "C2H7InO", "spin": "singlet", "starts_relaxed": {"by the learned potential": 32, "by DFT, until clearly higher": 3}, "in_PBE0-D3(BJ)": {"bonds_to_the_centre": [{"ligand": "H", "count": 1, "distances_Å": {"In–H": 1.715}, "bond_order": 0.91, "relaxed_force_constant_N_per_m": 193, "ligand's_intrinsic_charge_e": -0.18}, {"ligand": "H", "count": 1, "distances_Å": {"In–H": 1.704}, "bond_order": 0.93, "relaxed_force_constant_N_per_m": 203, "ligand's_intrinsic_charge_e": -0.17}, {"ligand": "OEt", "count": 1, "distances_Å": {"In–O": 1.989}, "bond_order": 0.8, "relaxed_force_constant_N_per_m": 287, "ligand's_intrinsic_charge_e": -0.49}], "angles_degrees": {"H–In–H": [136], "H–In–O": [112]}, "centre's_charge_e": {"intrinsic": 0.84, "Bader": 1.32}, "dipole_moment_D": 1.55, "highest_filled_level_eV": -7.35, "orbital_gap_eV": 5.8, "zero_point_energy_kJ_per_mol": 213.7, "entropy_at_298_K_J_per_mol_K": 352, "strongest_harmonic_infrared_bands_[cm⁻¹,km/mol]": [[531, 318], [1144, 171], [1833, 110], [1876, 169], [2958, 70]], "atoms_Å": "In 0.000 0.000 0.000; H 0.011 1.641 0.498; H -1.056 -1.005 -0.883; C 2.530 -0.860 2.811; C 2.632 -0.392 1.374; O 1.638 -0.972 0.573; H 3.345 -0.452 3.414; H 2.574 -1.949 2.858; H 1.584 -0.539 3.255; H 2.594 0.708 1.348; H 3.611 -0.678 0.967"}}, {"species": "InH", "name": "indium monohydride", "formula": "HIn", "spin": "singlet", "spins_tried": ["singlet", "triplet"], "starts_relaxed": {"by the learned potential": 14, "by DFT, until clearly higher": 2}, "in_PBE0-D3(BJ)": {"bonds_to_the_centre": [{"ligand": "H", "count": 1, "distances_Å": {"In–H": 1.851}, "bond_order": 0.94, "relaxed_force_constant_N_per_m": 124, "ligand's_intrinsic_charge_e": -0.24}], "centre's_charge_e": {"intrinsic": 0.24, "Bader": 0.5}, "dipole_moment_D": 0.8, "highest_filled_level_eV": -5.7, "orbital_gap_eV": 3.95, "zero_point_energy_kJ_per_mol": 8.7, "entropy_at_298_K_J_per_mol_K": 208, "strongest_harmonic_infrared_bands_[cm⁻¹,km/mol]": [[1454, 933]], "atoms_Å": "In 0.000 0.000 0.000; H -0.971 0.899 1.295"}}, {"species": "EtOH", "name": "ethanol", "formula": "C2H6O", "smiles": "CCO", "spin": "singlet"}], "run_times": ["search over shapes, conformers and spins, with the learned potential OrbMol-v2, 3 runs (2 to 11 atoms): 8 to 52 s each on 4 vCPUs (AMD EPYC).", "PBE0-D3(BJ) relaxations and vibrations, in our DFT code, 3 runs (2 to 11 atoms): 13 to 220 s each on 4 vCPUs (AMD EPYC).", "single points in four functionals, with PBE0's charges and bond orders, in our DFT code, 4 runs (2 to 11 atoms): 28 to 85 s each on 4 vCPUs (AMD EPYC).", "PBE0 single points without and with spin–orbit coupling, in our DFT code, 4 runs (2 to 11 atoms): 4 to 9 s each on 4 vCPUs (AMD EPYC, Intel Xeon).", "CCSD(T) in a triple-zeta basis, and MP2 in a quadruple-zeta one, in our DFT code, 2 runs (11 atoms): 29 to 34 s each on 16 vCPUs (AMD EPYC).", "CCSD(T) in a triple-zeta basis, and MP2 in a quadruple-zeta one, in our DFT code (2 atoms): 6 s on 4 vCPUs (AMD EPYC).", "CCSD(T) in a triple-zeta basis, and MP2 in a quadruple-zeta one, in our DFT code (9 atoms): 7 s on 8 vCPUs (AMD EPYC).", "search for the saddle point, with the learned potential OrbMol-v2 (11 atoms): 235 s on 4 vCPUs (AMD EPYC).", "PBE0-D3(BJ) saddle search and vibrations, in our DFT code (11 atoms): 318 s on 4 vCPUs (AMD EPYC)."]}